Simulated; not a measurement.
{"formula": "V12AlSn2Sb", "space_group": "Pmmm", "property": "orbital make-up of the electronic states", "method": {"name": "r²SCAN, with Löwdin's projections of the states", "program": "our DFT code", "known_error": "In our tests on 61 crystals, our DFT code and VASP agreed within 0.05 eV on a centre and 1 point on a share nine times in ten, but another choice of orbitals often changes a share by 10 to 60% of itself, and typically moves a centre by 0.1 eV, or by 0.3 for an early metal's d and 0.7 for a metal's p."}, "notes": ["Our DFT code projects the states on free atoms' orbitals, made orthogonal by Löwdin's method, and our own script averages over energy, so counts and shares are approximate.", "A shell's centre is the mean energy of the middle 80% of its filled states, over all its element's atoms, and its marks are the means around their 10% and 90% points. Its count includes its share of the bonds, so a formally empty shell has one too.", "Energies are from the Fermi level, and states are counted down to −17 eV. A shell may have gaps between its marks, so its centre is a mean and needn't be a level. Weight in a distant band can pull a mark far out, and the centre too.", "Densities of states are of both spins, and are converged to about 5%, except beside narrow peaks and in dips. Those at the Fermi level are averaged over about 0.1 eV, so beside a steep edge they take in its tail.", "The rest of the states lies in shells that aren't named, such as most elements' outer s, or in no orbital, as between the atoms. Most metals' empty p shells aren't projected on, so their neighbours' counts and shares take in part of that weight.", "These states are calculated without spin–orbit coupling, which would split Sb 5p and Sn 5p."], "caution": "The crystal's structure or ground state is in some doubt; see the notes after the results.", "structure": {"cell": {"a": 4.906, "b": 4.934, "c": 9.764}, "sites": [["V", "2i", 0.2676, 0, 0], ["V", "2j", 0.2528, 0, 0.5], ["V", "2r", 0, 0.5, 0.1205], ["V", "2r", 0, 0.5, 0.3727], ["V", "4v", 0.5, 0.2556, 0.243], ["Al", "1f", 0.5, 0.5, 0], ["Sn", "2q", 0, 0, 0.2491], ["Sb", "1h", 0.5, 0.5, 0.5]], "relaxed_in": "r²SCAN", "starting_structure": "a calculated one, made by putting other elements into a structure from the Materials Project or the Crystallography Open Database and relaxing it with the learned potential PET-OMat"}, "values": {"filled_shells": {"V 3d": {"electrons_per_atom": 4.0, "centre_eV": -1.38, "lower_mark_eV": -3.5, "upper_mark_eV": -0.3}, "Al 3p": {"electrons_per_atom": 2.6, "centre_eV": -2.51, "lower_mark_eV": -4.6, "upper_mark_eV": -0.8}, "Sn 5s": {"electrons_per_atom": 1.3, "centre_eV": -8.61, "lower_mark_eV": -9.2, "upper_mark_eV": -5.6}, "Sn 5p": {"electrons_per_atom": 3.2, "centre_eV": -3.37, "lower_mark_eV": -5.2, "upper_mark_eV": -1.3}, "Sb 5s": {"electrons_per_atom": 1.4, "centre_eV": -10.86, "lower_mark_eV": -11.3, "upper_mark_eV": -7.9}, "Sb 5p": {"electrons_per_atom": 3.7, "centre_eV": -4.38, "lower_mark_eV": -5.6, "upper_mark_eV": -2.1}}, "states_at_the_fermi_level_per_eV_per_atom": 1.11, "mean_states_per_eV_per_atom_in_ranges_from_the_fermi_level": {"−1.5 to 0 eV": 1.28, "−0.3 to 0 eV": 1.33, "0 to 0.3 eV": 0.84, "0 to 1.5 eV": 0.74}, "shares_at_the_fermi_level_percent": {"V 3d": 90, "Sn 5p": 2, "Al 3p": 1, "the rest": 7}, "states_at_the_fermi_level_per_eV_per_atom_of_its_element": {"V 3d": 1.33, "Al 3p": 0.22, "Sn 5s": 0.011, "Sn 5p": 0.14, "Sb 5s": 0.012, "Sb 5p": 0.079}}, "ground_state": {"method": "r²SCAN", "program": "our DFT code", "energy_above_hull_meV_per_atom": 49, "magnetic_order": "antiferromagnetic"}, "notes_on_the_results": {"notes": ["Within 1.5 eV of the Fermi level the density of states, per eV and atom and averaged over about 0.1 eV, is highest (1.53) at −0.40 eV. It stays above half of that from −2.23 to +0.18 eV, which reaches beyond those 1.5 eV. Within 1.5 eV of the Fermi level it is lowest (0.39) at +0.35 eV.", "The remaining notes are on the crystal's structure and ground state.", "DFT often gives a metal weak moments that the real one lacks, so this one's may not be real.", "In its magnetic order, a distortion strains the crystal by up to 0.4% and shifts atoms by up to 0.05 Å, which is averaged out in the structure that is given."]}, "run_times": {"this_property": ["Our DFT code, r²SCAN single point with density of states (16 atoms, 196 k-points, 1,274-point k-mesh for the density of states, spin-polarised): 6.8 min on 16 vCPUs (AMD EPYC)."]}}